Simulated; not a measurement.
{"formula": "KHfO(AsO4)", "space_group": "C2/c", "property": "relaxed structure and formation energy", "method": {"name": "r²SCAN", "program": "dft", "known_error": "On oxides and halides in our tests, it missed measured formation enthalpies by 0.07 eV per atom and volumes by 1% on average. Its competing phases and elements may have used any of our builds. Put on one zero, their energies agreed within 0.13 meV per atom in nine of ten, but about one magnetic run in fifty ended in another state."}, "notes": ["A learned potential took the relaxation's first steps, and DFT finished it. No distortion of lower symmetry was looked for, except any that an order of spins or orbitals brings, so the crystal may be unstable against one.", "The values with spin–orbit coupling rest on a further run, with no atom moved. All the others leave it out.", "The hull is built from a list of measured and predicted phases of these elements, in the same method. Most of those were relaxed by a learned potential and then loosely by DFT, which in a few left the potential's cell as it was.", "In our tests the cohesive energies of 22 transition metals missed by 0.4 eV per atom on average, and a compound carries its elements' errors in proportion.", "A label such as O1 counts that element's sites, in the structure's order.", "The formation energy is relative to bcc K, hcp Hf, black As (not its usual form) and O₂ molecules.", "The gap in r²SCAN is typically 20 to 30% too narrow, by our tests."], "values": {"formation_energy_eV_per_atom": -2.477, "energy_above_hull_meV_per_atom": 35, "cohesive_energy_eV_per_atom": 5.51, "band_gap_eV": 3.75, "gap_is_direct": true, "least_direct_gap_eV": 3.75, "density_g_per_cm3": 5.39, "volume_Å3_per_atom": 14.36, "magnetic_order": "none", "formation_energy_with_spin_orbit_eV_per_atom": -2.475, "band_gap_with_spin_orbit_eV": 3.74, "least_direct_gap_with_spin_orbit_eV": 3.74, "dimensions_of_bonding": 3, "is_polar": false, "nearest_neighbours_Å": {"As–O": 1.69, "Hf–O": 1.99, "K–O": 2.51}, "neighbours": {"K": "9 O (7 at 2.51 to 2.82 and 2 at 3.55 Å) [2 more O at 3.75 Å]", "Hf": "6 O (2 at 1.99 and 4 at 2.15 Å) [HfO₆ octahedron, angles 84 to 96°]", "As": "4 O (2 at 1.69 and 2 at 1.70 Å) [AsO₄ tetrahedron]", "O1": "2 Hf at 1.99 Å (146° apart) and 1 K at 2.51 Å", "O2": "1 As at 1.70 Å, 1 Hf at 2.15 Å (As–O–Hf 131°) and 2 K at 2.70 and 2.82 Å", "O3": "1 As at 1.69 Å, 1 Hf at 2.15 Å (As–O–Hf 148°) and 2 K at 2.69 and 3.55 Å"}, "shortest_distances_of_other_pairs_Å": {"K–As": 3.34, "K–Hf": 3.62, "Hf–Hf": 3.8}, "lowest_mixture_of_other_formulas": [{"formula": "K2Hf(AsO4)2", "space_group": "P-3", "share_of_atoms": 0.812, "formation_energy_eV_per_atom": -2.202, "structure_is_by_analogy": true}, {"formula": "HfO2", "space_group": "P2_1/c", "share_of_atoms": 0.188, "formation_energy_eV_per_atom": -3.802, "structure_is_from": "the Materials Project"}], "energy_above_that_mixture_meV_per_atom": 25}, "structure": {"cell": {"a": 7.143, "b": 9.375, "c": 7.598, "beta": 115.45}, "sites": [["K", "4e", 0, 0.3301, 0.25], ["Hf", "4a", 0, 0, 0], ["As", "4e", 0, 0.6867, 0.25], ["O", "4e", 0, 0.0621, 0.25], ["O", "8f", 0.0882, 0.2107, 0.6179], ["O", "8f", 0.1892, 0.4217, 0.9031]], "relaxed_in": "r²SCAN", "before_relaxation": {"source": "a calculated one from the Alexandria database", "space_group": "C2/c", "cell": {"a": 7.247, "b": 9.467, "c": 7.678, "beta": 115.56}, "sites": [["K", "4e", 0, 0.3283, 0.25], ["Hf", "4a", 0, 0, 0], ["As", "4e", 0, 0.6862, 0.25], ["O", "4e", 0, 0.0591, 0.25], ["O", "8f", 0.0858, 0.2105, 0.6143], ["O", "8f", 0.1911, 0.4239, 0.9018]]}}, "notes_on_the_results": {"notes": ["Through its 6 O, Hf shares corners with 2 Hf (Hf–O–Hf 146°) and 4 As. Through its 4 O, As shares corners with 4 Hf. That count leaves out K.", "The crystal lies 35 meV per atom above another structure of this formula, one built by analogy with a form of KTiAsO₅, in space group Pna2_1. That structure has a formation energy of −2.512 eV per atom and 16.3 Å³ per atom, and is listed with 64 atoms in its primitive cell. On its own mesh of k-points, that structure's gap is 4.6 eV in r²SCAN.", "No moments survive from a start with parallel spins.", "The band gap is direct, at Γ. The valence bands are as high at a point near k = (0.4, 0, 0), to within 0.01 eV. Here k is in the reciprocal axes of the conventional cell."]}, "run_times": {"relaxation_and_ground_state": ["The learned potential PET-MAD, first guess at the structure, which DFT may not use (16 atoms): 14 s on 4 vCPUs (Intel Xeon).", "r²SCAN single point, 2 runs (16 atoms): 12 s (30 k-points) and 26 s (45 k-points, spin-polarised) on 4 vCPUs (Intel Xeon).", "r²SCAN single point (16 atoms, 180 k-points): 13 s on 16 vCPUs (Intel Xeon).", "r²SCAN relaxation (16 atoms, 45 k-points, 5 steps): 12 s on 16 vCPUs (Intel Xeon).", "r²SCAN single point with band energies (16 atoms, 45 k-points, bands at 119 k-points): 9 s on 16 vCPUs (Intel Xeon).", "r²SCAN single point with band energies (16 atoms, 45 k-points, bands at 23 k-points): 23 s on 4 vCPUs (Intel Xeon).", "r²SCAN+SOC single point with band energies (16 atoms, 30 k-points, bands at 11 k-points): 12 s on 16 vCPUs (Intel Xeon).", "Together these used 17 vCPU-minutes."]}}